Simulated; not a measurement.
{"material": "AlN with Sc on 50% of the cation sites, with the dopants filling whole columns along c, stress-free", "series": ["AlN with 24 Sc on cation sites, in a cell of 48 formula units, stress-free: the dopants' arrangement changes", "AlN with n Sc on cation sites, in a cell of 48 formula units, with the dopants filling whole columns along c, stress-free: the number n changes"], "method": "Plane-wave PAW DFT in our DFT code, with static nuclei, in a neutral periodic cell of 48 formula units, Al24Sc24N48. Structures were searched with the learned potential PET-MAD, which also proposed the steps, and relaxed on r²SCAN+rVV10's forces at the k-point (¼, ¼, ¼). Values in r²SCAN, PBEsol and LDA are each relaxed again in that functional, on its own lattice, and HSE06's are single points on the r²SCAN+rVV10 structures. Energies, gaps and charges are taken on four k-points that include Γ, after a search for lower electronic states, which also tries spin in the main method, and in the others if the gap is narrow. A gap is between the last filled and the first empty level there, a defect's included. The smooth cutoff is centred at 570 eV, or 510 eV in HSE06. The cell's size and c/a are free, and it keeps its hexagonal or cubic shape. Coordinations are Hoppe's effective ones, with their weighted bond lengths. The layered structure is the wurtzite's own cell, relaxed with each column's mean buckling held at zero, so it needn't be a minimum. Rock salt and zinc blende have a quasi-random arrangement of their own. Two cells' levels are lined up by the mean electrostatic potential at their N atoms. There is no vibrational, surface or interface energy.", "known_errors": ["The checks against measurements give mean differences, for r²SCAN+rVV10 unless another method is named. Our marks were set beforehand. A value's is in brackets, and changes between compositions or stresses have to be within 50% of their size, with 80% going the right way.", "The lattice constant a, against AlScN and GaScN films: 0.8% off on 13 values (mark 1%); the changes are 31% off; 9 of 9 go the right way. This met our marks.", "The ratio c/a, against AlScN, AlBN, GaScN and ZnMgO films: 0.9% off on 20 values (mark 1.5%); the changes are 33% off; 12 of 12 go the right way. This met our marks.", "The HSE06 gap, against AlScN, AlBN, AlYN and ZnMgO films: 12% off on 13 values (mark 10%); the changes are 39% off; 7 of 8 go the right way. This missed our marks.", "The dopant's share past which rock salt is lower than wurtzite, against where it first appears in films: 33% off on 4 values (mark 25%). This missed our marks. It's 49% against 35 to 40% in AlScN, 37% against 58% in ZnMgO, and 19% against 30% in AlCrN.", "Other dopants weren't checked, nor the effects of vacancies or strain.", "VASP's r²SCAN+rVV10 differs by 1% on 7 energies (of 339 meV per formula unit on average).", "In undoped crystals, on 33 energies (of 350 meV per formula unit on average), the differences from the RPA are 3% for r²SCAN+rVV10, 5% for r²SCAN, 9% for PBEsol, 6% for LDA and 4% for HSE06.", "A doped cell's stress-free phases are searched twice, the second time harder. So a lower form may remain.", "Another quasi-random arrangement of the dopants changed 36 energies between phases by 5% on average, and 27 meV per formula unit at most."], "energy_over_the_wurtzite_phase_meV_per_formula_unit": {"layered hexagonal (held flat)": {"r²SCAN+rVV10": 40.8, "r²SCAN": 50.1, "PBEsol": 12.3, "LDA": 8.4, "HSE06": 37.3, "methods_agree_on_the_sign": "yes"}, "rock salt": {"r²SCAN+rVV10": 10.1, "r²SCAN": 56.6, "PBEsol": -50.0, "LDA": -72.3, "HSE06": 26.3, "methods_agree_on_the_sign": "no"}, "zinc blende": {"r²SCAN+rVV10": 167.9, "r²SCAN": 164.0, "PBEsol": 162.6, "LDA": 176.1, "HSE06": 168.6, "methods_agree_on_the_sign": "yes"}}, "lowest_of_these": {"r²SCAN+rVV10": "wurtzite", "r²SCAN": "wurtzite", "PBEsol": "rock salt", "LDA": "rock salt", "HSE06": "wurtzite"}, "changes": {"from": "AlN with Sc on 50% of the cation sites, stress-free", "the wurtzite phase's own energy, in meV per formula unit": {"r²SCAN+rVV10": -16.1, "r²SCAN": -17.2, "HSE06": -15.8, "methods_agree_on_the_sign": "yes among these, but the wurtzite phase isn't kept in PBEsol and LDA"}, "the layered hexagonal (held flat) phase's energy over the wurtzite phase's, in meV per formula unit": {"r²SCAN+rVV10": 28.0, "r²SCAN": 28.9, "HSE06": 25.3, "methods_agree_on_the_sign": "yes among these, but the wurtzite phase isn't kept in PBEsol and LDA", "note": "The other case's record lists a doubt on this."}, "the rock salt phase's energy over the wurtzite phase's, in meV per formula unit": {"r²SCAN+rVV10": 16.0, "r²SCAN": 17.2, "HSE06": 15.8, "methods_agree_on_the_sign": "yes among these, but the wurtzite phase isn't kept in PBEsol and LDA", "note": "The other case's record lists a doubt on this."}, "the zinc blende phase's energy over the wurtzite phase's, in meV per formula unit": {"r²SCAN+rVV10": 16.0, "r²SCAN": 17.2, "HSE06": 15.8, "methods_agree_on_the_sign": "yes among these, but the wurtzite phase isn't kept in PBEsol and LDA", "note": "The other case's record lists a doubt on this."}, "the wurtzite phase's gap, in eV": {"r²SCAN+rVV10": 0.19, "r²SCAN": 0.07, "HSE06": 0.19, "methods_agree_on_the_sign": "yes among these, but the wurtzite phase isn't kept in PBEsol and LDA", "note": "The other case's record lists a doubt on this."}, "the wurtzite phase's last filled and first empty levels, in eV": {"HSE06": [-0.18, 0.01]}}, "phases": {"wurtzite": {"search": "PET-MAD relaxed 51 starts, of which 51 kept this phase, and r²SCAN+rVV10 refined 2.", "r²SCAN+rVV10": {"a_A": 3.366, "c_A": 4.894, "c_over_a": 1.454, "mean_u": 0.4128, "least_and_most_buckling_of_a_column_A": [0.27, 0.57], "volume_per_cation_site_A3": 24.01, "by_element": {"Al": {"coordination": 4.0, "bond_A": 1.907, "bader_charge_e": 2.49}, "Sc": {"coordination": 4.0, "bond_A": 2.094, "bader_charge_e": 1.88}, "N": {"coordination": 3.7, "bond_A": 1.979, "bader_charge_e": -2.19}}}, "r²SCAN": {"a_A": 3.363, "c_A": 4.937}, "PBEsol": {"a_A": 3.409, "c_A": 4.692}, "LDA": {"a_A": 3.409, "c_A": 4.534}, "gap_eV": {"r²SCAN+rVV10": 2.97, "r²SCAN": 3.11, "PBEsol": 1.81, "LDA": 1.34, "HSE06": 3.79}}, "layered hexagonal (held flat)": {"r²SCAN+rVV10": {"a_A": 3.487, "c_A": 4.38, "c_over_a": 1.256, "mean_u": 0.5, "least_and_most_buckling_of_a_column_A": [0.0, 0.0], "volume_per_cation_site_A3": 23.06, "by_element": {"Al": {"coordination": 4.3, "bond_A": 1.982, "bader_charge_e": 2.5}, "Sc": {"coordination": 4.9, "bond_A": 2.126, "bader_charge_e": 1.89}, "N": {"coordination": 4.5, "bond_A": 2.048, "bader_charge_e": -2.19}}}, "r²SCAN": {"a_A": 3.492, "c_A": 4.386}, "PBEsol": {"a_A": 3.489, "c_A": 4.361}, "LDA": {"a_A": 3.461, "c_A": 4.322}, "gap_eV": {"r²SCAN+rVV10": 1.29, "r²SCAN": 1.31, "PBEsol": 0.9, "LDA": 0.83, "HSE06": 2.07}, "last_filled_and_first_empty_levels'_shifts_from_the_wurtzite_phase_eV": {"HSE06": [1.18, -0.54]}}, "rock salt": {"search": "PET-MAD relaxed 51 starts, of which 51 kept this phase, and r²SCAN+rVV10 refined 2.", "r²SCAN+rVV10": {"a_A": 4.291, "volume_per_cation_site_A3": 19.75, "by_element": {"Al": {"coordination": 5.8, "bond_A": 2.093, "bader_charge_e": 2.52}, "Sc": {"coordination": 5.9, "bond_A": 2.182, "bader_charge_e": 1.89}, "N": {"coordination": 5.8, "bond_A": 2.133, "bader_charge_e": -2.2}}}, "r²SCAN": {"a_A": 4.297}, "PBEsol": {"a_A": 4.284}, "LDA": {"a_A": 4.248}, "gap_eV": {"r²SCAN+rVV10": 1.25, "r²SCAN": 1.28, "PBEsol": 0.78, "LDA": 0.7, "HSE06": 1.99}, "last_filled_and_first_empty_levels'_shifts_from_the_wurtzite_phase_eV": {"HSE06": [0.95, -0.85]}}, "zinc blende": {"search": "PET-MAD relaxed 51 starts, of which 51 kept this phase, and r²SCAN+rVV10 refined 2.", "r²SCAN+rVV10": {"a_A": 4.614, "volume_per_cation_site_A3": 24.55, "by_element": {"Al": {"coordination": 4.0, "bond_A": 1.92, "bader_charge_e": 2.48}, "Sc": {"coordination": 4.0, "bond_A": 2.081, "bader_charge_e": 1.86}, "N": {"coordination": 3.8, "bond_A": 1.983, "bader_charge_e": -2.17}}}, "r²SCAN": {"a_A": 4.621}, "PBEsol": {"a_A": 4.61}, "LDA": {"a_A": 4.572}, "gap_eV": {"r²SCAN+rVV10": 3.1, "r²SCAN": 3.13, "PBEsol": 2.66, "LDA": 2.64, "HSE06": 3.9}, "last_filled_and_first_empty_levels'_shifts_from_the_wurtzite_phase_eV": {"HSE06": [-0.45, -0.34]}}}, "r²SCAN+rVV10_structure_of_the_wurtzite_phase": {"cell_A": [[10.098, 0.0, 0.0], [0.0, 11.661, 0.0], [0.0, 0.0, 9.788]], "fractional_positions": {"Al": "0.9994 0.0089 0.0057; 0.1515 0.2466 0.0044; 0.9933 0.1602 0.2554; 0.9994 0.0089 0.5057; 0.1515 0.2466 0.5044; 0.9933 0.1602 0.7554; 0.9939 0.4976 0.0049; 0.9982 0.6695 0.2544; 0.1556 0.9208 0.2552; 0.9939 0.4976 0.5049; 0.9982 0.6695 0.7544; 0.1556 0.9208 0.7552; 0.5047 0.7522 0.0049; 0.5045 0.9172 0.2550; 0.5047 0.7522 0.5049; 0.5045 0.9172 0.7550; 0.8390 0.2461 0.0051; 0.6778 0.1598 0.2545; 0.8390 0.2461 0.5051; 0.6778 0.1598 0.7545; 0.6726 0.5002 0.0056; 0.8432 0.9220 0.2554; 0.6726 0.5002 0.5056; 0.8432 0.9220 0.7554", "Sc": "0.1550 0.4146 0.2450; 0.1550 0.4146 0.7450; 0.1574 0.7548 0.9955; 0.1574 0.7548 0.4955; 0.3300 0.9938 0.9938; 0.5079 0.2457 0.9943; 0.3246 0.1639 0.2435; 0.5070 0.4141 0.2457; 0.3300 0.9938 0.4938; 0.5079 0.2457 0.4943; 0.3246 0.1639 0.7435; 0.5070 0.4141 0.7457; 0.3308 0.5005 0.9944; 0.3338 0.6787 0.2445; 0.3308 0.5005 0.4944; 0.3338 0.6787 0.7445; 0.6753 0.9988 0.9957; 0.8360 0.4102 0.2456; 0.6753 0.9988 0.4957; 0.8360 0.4102 0.7456; 0.8389 0.7520 0.9957; 0.6695 0.6715 0.2459; 0.8389 0.7520 0.4957; 0.6695 0.6715 0.7459", "N": "0.9997 0.0034 0.1991; 0.1443 0.2412 0.1976; 0.9961 0.1666 0.4486; 0.1490 0.4084 0.4649; 0.9997 0.0034 0.6991; 0.1443 0.2412 0.6976; 0.9961 0.1666 0.9486; 0.1490 0.4084 0.9649; 0.9946 0.5157 0.1966; 0.1508 0.7606 0.2147; 0.9989 0.6507 0.4461; 0.1489 0.9273 0.4479; 0.9946 0.5157 0.6966; 0.1508 0.7606 0.7147; 0.9989 0.6507 0.9461; 0.1489 0.9273 0.9479; 0.3309 0.9858 0.2160; 0.5142 0.2362 0.2139; 0.3180 0.1726 0.4645; 0.5132 0.4209 0.4654; 0.3309 0.9858 0.7160; 0.5142 0.2362 0.7139; 0.3180 0.1726 0.9645; 0.5132 0.4209 0.9654; 0.3313 0.5012 0.2155; 0.5050 0.7652 0.1964; 0.3416 0.6776 0.4656; 0.5055 0.9063 0.4470; 0.3313 0.5012 0.7155; 0.5050 0.7652 0.6964; 0.3416 0.6776 0.9656; 0.5055 0.9063 0.9470; 0.6719 0.9971 0.2163; 0.8354 0.2326 0.1972; 0.6856 0.1702 0.4465; 0.8340 0.4123 0.4667; 0.6719 0.9971 0.7163; 0.8354 0.2326 0.6972; 0.6856 0.1702 0.9465; 0.8340 0.4123 0.9667; 0.6725 0.5012 0.1986; 0.8463 0.7616 0.2147; 0.6603 0.6620 0.4653; 0.8519 0.9245 0.4482; 0.6725 0.5012 0.6986; 0.8463 0.7616 0.7147; 0.6603 0.6620 0.9653; 0.8519 0.9245 0.9482"}}, "run_times": ["one phase's search with PET-MAD, and its r²SCAN+rVV10 relaxations in our DFT code, 4 runs (96 atoms): 120 to 283 s each on 8 vCPUs (AMD EPYC).", "one phase's search with PET-MAD, and its r²SCAN+rVV10 relaxations in our DFT code, 2 runs (96 atoms): 143 to 151 s each on 4 vCPUs (AMD EPYC).", "one route's r²SCAN+rVV10 relaxations and elastic bands in our DFT code, with starts and steps from PET-MAD (96 atoms): 2,044 s on 8 vCPUs (Intel Xeon).", "r²SCAN+rVV10 single points in our DFT code, with a search for lower electronic states and Bader charges (96 atoms): 936 s on 16 vCPUs (Intel Xeon).", "the phases, bands and saddle relaxed again in r²SCAN, in our DFT code, with steps from PET-MAD (96 atoms): 501 s on 8 vCPUs (AMD EPYC).", "r²SCAN single points in our DFT code, with a search for lower electronic states (96 atoms): 740 s on 8 vCPUs (Intel Xeon).", "the phases, bands and saddle relaxed again in PBEsol, in our DFT code, with steps from PET-MAD (96 atoms): 1,005 s on 8 vCPUs (Intel Xeon).", "PBEsol single points in our DFT code, with a search for lower electronic states (96 atoms): 336 s on 8 vCPUs (Intel Xeon).", "the phases, bands and saddle relaxed again in LDA, in our DFT code, with steps from PET-MAD (96 atoms): 705 s on 8 vCPUs (Intel Xeon).", "LDA single points in our DFT code, with a search for lower electronic states (96 atoms): 356 s on 8 vCPUs (Intel Xeon).", "HSE06 single points in our DFT code, with a search for lower electronic states (96 atoms): 85 s on one H100."]}